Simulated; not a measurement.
{"formula": "YMn2Si2C", "space_group": "P4/mmm", "property": "magnetic ground state among collinear orders", "method": {"name": "r²SCAN", "program": "dft", "known_error": "On metals of V to Ni other than oxides and halides in our tests, it told rightly whether a magnet has a net moment or is an antiferromagnet in 82 of 96, made strong magnets' net moments 14% too large on average, and gave moments to 13 of 22 that have no magnetic order. Its competing phases and elements may have used any of our builds. Put on one zero, their energies agreed within 0.13 meV per atom in nine of ten, but about one magnetic run in fifty ended in another state."}, "notes": ["The moments are spins alone, and a site's is that within a sphere whose radius is about 0.4 of its atom's shortest bond.", "Plain r²SCAN's moments in the antiferromagnetic metals that we tested were about right where the measured ones are large, but 1 to 2 μB too high where those are about 2 μB or less. Plain r²SCAN also gives moments, small or large, to many metals that have no magnetic order."], "caution": "Some of these results are doubtful; see the notes after them.", "structure": {"cell": {"a": 3.959, "c": 5.267}, "sites": [["Y", "1a", 0, 0, 0], ["Mn", "2e", 0, 0.5, 0.5], ["Si", "2h", 0.5, 0.5, 0.2213], ["C", "1b", 0, 0, 0.5]], "relaxed_in": "r²SCAN", "starting_structure": "a calculated one from the Alexandria database"}, "values": {"magnetic_order": "antiferromagnetic", "kind_of_order_is_decided_in_this_method": true, "net_moment_μB_per_formula_unit": 0.0, "site_moments_μB": {"Mn": [2.21, -2.21]}, "list_of_orders": [{"order": "the ground state's order (spins opposed in half of the Mn–Mn pairs at 2.80 Å and all at 5.27 Å)", "energy_meV_per_magnetic_atom": -77}, {"order": "spins opposed in half of the Mn–Mn pairs at 2.80 Å and none at 5.27 Å", "energy_meV_per_magnetic_atom": -53}, {"order": "parallel spins", "energy_meV_per_magnetic_atom": 0}, {"order": "spins opposed in none of the Mn–Mn pairs at 2.80 Å and all at 5.27 Å", "energy_meV_per_magnetic_atom": 12.0}, {"order": "spins opposed in all of the Mn–Mn pairs at 2.80 Å and none at 5.27 Å", "energy_meV_per_magnetic_atom": 38}]}, "ground_state": {"method": "r²SCAN", "program": "dft", "energy_above_hull_meV_per_atom": 68}, "notes_on_the_results": {"notes": ["By their coarse meshes of k-points, the list's energies can be several meV off.", "Spins are opposed in half of the Mn–Mn pairs at 2.80 Å and in all at 3.96 Å. The spins form alternating (111) layers, 2.5 Å apart.", "This is the lowest state found from 21 collinear starts. The list's distances and energies, per Mn, are from rougher runs with fewer k-points, on one structure close to the final one. With the two compared states relaxed and with the full k-points, this state lies 80 meV per Mn below parallel spins. The list leaves out further states, from +87 up.", "In its magnetic order, a distortion strains the crystal by up to 0.9%, which is averaged out in the structure that is given."]}}